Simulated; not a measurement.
{"fragment": "OH", "formula": "HO", "face": "η₂-CuAl(001)", "about": "Part of a network of reactions for the thermal atomic layer deposition of CuAl on itself. The slab was cut from the crystal at rev-vdW-DF2's lattice (a = 12.064, b = 4.085, c = 6.914 Å), and is 11.3 Å thick, with its lowest 70% of atoms held and Al and Cu outermost. That cell is monoclinic, with β = 124.9°. In rev-vdW-DF2 it had the lowest surface energy of 43 endings of 6 low-index faces that aren't polar, each in its smallest cell, at chemical potentials midway between those of the film's equilibria with its two neighbouring solids. In rev-vdW-DF2's tests of this slab with Cl, CO and an adatom, a finer k-mesh than the energies' moved an energy of adsorption by up to 0.02 eV (1.6%), a wider cell (where the site was the same) by 0.01 eV (1.1%), and more held layers by 0.05 eV (3.6%), where the percentages are of those energies' mean size. The film is taken to be this form of the crystal, though it may grow in another, or be amorphous.", "method": "Plane-wave PAW DFT. rev-vdW-DF2 made the structures and vibrations, from starts that learned potentials proposed, and r²SCAN+rVV10, optB88-vdW and RPBE are single points on those structures. optB88-vdW is close kin to rev-vdW-DF2, so their agreement shows little, and RPBE has no dispersion, so it binds large fragments too weakly. A star marks what is adsorbed. Each fragment is alone in its cell on a clean face, where a film that grows is crowded and rough. Energies are electronic, with no zero-point energy unless they say so. The slab is Al60Cu55, with its lowest 80 atoms held, in a cell of 1.23 nm² by 27.5 Å, with a dipole correction. Its k-mesh is 2×2 shifted for structures and 3×3 shifted for energies, which are extrapolated from a Gaussian smearing of 0.2 eV. Each energy had a search for lower electronic states. rev-vdW-DF2's also tested for a magnet, and the other methods have spin only where it found one. Free molecules and solids were relaxed in rev-vdW-DF2 too, in cells and meshes of their own, and each method has one cutoff for them and the slab. Atoms count as bonded within 1.22 times the sum of their covalent radii plus 0.1 Å, and hollows of different stacking aren't told apart. Wavenumbers are with the slab held still, so by the reduced mass the stretch of a bond to one of its atoms is too low, by up to about half where that atom is much the lighter.", "search": "The learned potential PET-MAD relaxed 32 starts, which were made by docking it at random sites. It then tried 16 changes to the lowest. Another learned potential relaxed 48 more starts. DFT relaxed 4 of the proposed structures.", "known_errors": ["Against 9 binding energies of H, O and small molecules on Ru, Rh and Ir, derived from measurements, the mean absolute error was 0.33 eV (29% of the mean size) in rev-vdW-DF2, 0.49 (43%) in r²SCAN+rVV10, 0.33 (29%) in optB88-vdW and 0.29 (25%) in RPBE. In rev-vdW-DF2, all of them were too strong. RPBE's error is mostly that of NH₃ and two alkanes, which it binds too weakly or not at all. In rev-vdW-DF2, 7 differences between them of over 0.2 eV (0.61 on average) were 25% off, and 100% had the right sign. So rev-vdW-DF2 missed our pass mark (0.2 eV and 25%, with differences under 50% off and 85% right in sign). Trends between faces are barely tested. No measured case had a halogen, a precursor or a large ligand, or was on Mo or a compound.", "A random 75 early fragments were searched again, about three times as hard and from another seed. In rev-vdW-DF2 that found a state over 0.1 eV lower (3% of a mean formation energy) in 6 of them, by at most 0.8 eV. The larger ones among them had had about 50 to 65 starts on PET-MAD, where later ones have 112."], "formation_energy_eV": {"reaction": "H2O(g) → OH* + 0.5 H2(g)", "rev-vdW-DF2": -1.44, "r²SCAN+rVV10": -1.43, "optB88-vdW": -1.57, "RPBE": -1.07, "range": "0.50 eV, 36% of their mean size (0.14 eV without RPBE)", "signs": "agree"}, "in_rev-vdW-DF2": {"bonded": "O to 2 Al", "bonds_to_the_slab_Å": {"O1–Al(s)": [1.96, 1.97]}, "own_bonds_Å": {"O1–H2": 0.98}, "bader_charge_e": -0.93, "bader_charges_e": {"O1": -1.48, "H2": 0.55}, "work_function_eV": {"clean": 4.09, "with_it": 3.94}, "largest_move_of_a_slab_atom_Å": 0.51, "wavenumbers_cm-1": "161 262 353 402 885 3598", "poses_and_their_eV_above_it_on_the_structures_mesh": [["O to 2 Al", 0.0], ["O to 1 Al", 0.12]], "structure_Å": "O1 0.00 0.00 1.38; H2 -0.69 -0.07 2.08; Al(s) -0.08 1.52 0.15; Al(s) 0.09 -1.59 0.22"}, "run_times": ["a search for a fragment's poses with the learned potential PET-MAD (117 atoms): 235 s on 16 vCPUs (AMD EPYC).", "relaxations with a learned potential, and not DFT (117 atoms): 14 s on one shared H100.", "rev-vdW-DF2 relaxation of a slab, 5 runs (115 to 117 atoms): 86 to 499 s each on 16 vCPUs (AMD EPYC, Intel Xeon).", "rev-vdW-DF2 single point on a slab, with a search for lower electronic states, 3 runs (115 to 117 atoms): 61 to 696 s each on 16 vCPUs (AMD EPYC, Intel Xeon).", "r²SCAN+rVV10 single point on a slab, with a search for lower electronic states, 2 runs (115 to 117 atoms): 171 to 309 s each on 16 vCPUs (AMD EPYC).", "optB88-vdW single point on a slab, with a search for lower electronic states, 2 runs (115 to 117 atoms): 92 to 266 s each on 16 vCPUs (AMD EPYC, Intel Xeon).", "RPBE single point on a slab, with a search for lower electronic states, 2 runs (115 to 117 atoms): 43 to 83 s each on 16 vCPUs (AMD EPYC, Intel Xeon).", "rev-vdW-DF2 force constants of an adsorbate by finite differences in the DFT code (117 atoms): 333 s on 16 vCPUs (AMD EPYC)."]}